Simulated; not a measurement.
{"formula": "LaCuOS", "space_group": "P4/nmm", "property": "point defect", "of": {"defect": "F on S's site"}, "method": {"name": "HSE06 supercell at one k-point, with the atoms held where r²SCAN left them after a search in PBEsol, and corrected for its size", "program": "VASP 6.6.1, with our DFT code for the band gap and the permittivities, and pydefect 0.10.1 for the correction"}, "notes": ["Charges from +1 to −1 were calculated, in a supercell of 64 atoms whose images lie 11.3 Å apart. There, at one mean-value k-point, away from Γ, VASP relaxed nine defect structures with PBEsol, and then, with r²SCAN, the best at each charge that the defect held. A relaxation stops, often at its first step in the second functional, once it is predicted to gain under 4 meV more in the first or 8 meV in the second, and that gain is counted. One that runs out of steps may have up to 50 meV left. The size correction (after Kumagai and Oba) uses a static permittivity of 17 to 23 by axis.", "Only the nearest neighbours are listed, so longer bonds may be left out.", "The remaining notes are on the crystal's structure and ground state.", "r²SCAN puts Cu's and Ag's filled d levels too high, so such a compound's gap is typically 0.6 to 1.1 eV too narrow, and can close."], "caution": "Some of these results are doubtful; see the notes after them.", "structure": {"origin_choice": 2, "cell": {"a": 3.98, "c": 8.536}, "sites": [["La", "2c", 0.25, 0.25, 0.3515], ["Cu", "2a", 0.75, 0.25, 0], ["O", "2b", 0.75, 0.25, 0.5], ["S", "2c", 0.25, 0.25, 0.8419]], "relaxed_in": "r²SCAN", "starting_structure": "a measured one from the Crystallography Open Database"}, "values": {"host_band_gap_eV": 2.89, "stable_charges": [1, -1], "transition_levels": [{"charges": "+1/-1", "above_valence_band_eV": 1.53, "below_conduction_band_eV": 1.37}]}, "ground_state": {"method": "r²SCAN", "program": "our DFT code", "energy_above_hull_meV_per_atom": 0, "magnetic_order": "none"}, "notes_on_the_results": {"notes": ["VASP then ran HSE06 on three of the defect's structures and on the perfect cell, with the atoms held. Those are the states that were stable in r²SCAN or might become so, and the hybrid hasn't tested any other charge. The valence-band top is the perfect cell's highest level, moved by r²SCAN's step from its k-point to the true top, and the gap of 2.9 eV is HSE06's by our DFT code.", "As the Fermi level rises through the gap, the defect's charge goes from +1 to −1. (+1/−1) lies 1.53 eV above the valence-band top and 1.37 eV below the conduction-band bottom. It takes more than one electron at once (negative U), and there the charge 0 lies 0.23 eV higher.", "Counting from the valence-band top, the study from r²SCAN's energies, in the same gap, has (+1/−1) at 1.47 eV.", "At a charge of +1, it has 1 Cu at 2.35 Å, 2 La at 2.60 Å and 1 O at 2.86 Å, where S had 4 Cu at 2.40 Å and 4 La at 3.26 Å (of which 2 La are now 3.71 Å away and 3 Cu are now 3.19 to 3.72 Å away), and lies 0.9 Å off the site. At a charge of −1, it has 4 O at 2.66 to 2.70 Å, 5 La at 2.72 to 2.94 Å and 4 Cu at 3.14 to 3.25 Å, where S had 4 Cu at 2.40 Å and 4 La at 3.26 Å, and lies 1.3 Å off the site.", "Much of the conduction-band bottom lies on La, whose 4f levels r²SCAN misplaces, so the defect's levels are less sure than usual.", "HSE06 often makes so wide a gap too narrow, by a few tenths of an eV or, in the widest, by over 2 eV, so levels may lie further from one edge or both than is given, and one just inside the true gap may be missed."], "on_the_method": {"known_error": "Twenty donors' levels were 0.13 eV from measured ones on average, but the eight deeper than 0.1 eV were 0.3 off and the worst 1.2."}}, "run_times": {"this_property": ["Our DFT code, r²SCAN single point (8 atoms, 64 k-points): 6 s on 4 vCPUs (AMD EPYC).", "Our DFT code, HSE06 single point (8 atoms, 64 k-points): 16 s on 16 vCPUs (AMD EPYC).", "Our DFT code, r²SCAN single point with band energies (8 atoms, 128 k-points, bands at 4 k-points): 6 s on 4 vCPUs (AMD EPYC).", "Our DFT code, r²SCAN DFPT Γ-point phonons, permittivity and Born charges with their ground state (8 atoms, 100 k-points, further k-points of its own for the field's response): 33 s on 16 vCPUs (AMD EPYC).", "pydefect, finite-size charge corrections, 10 runs: 2 to 3 s each on 4 vCPUs, summing to 28 s.", "Its runs, timed or not, include those on the perfect crystal, and the semilocal search for the defect's structures."]}}